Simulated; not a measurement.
{"formula": "Li2PdSb", "space_group": "F-43m", "property": "surface energy and work function", "of": {"face": "(1 0 0)", "termination": "half a plane of LiPd, with LiSb at 1.59 Å beneath it as cut"}, "method": {"name": "r²SCAN on a slab", "program": "dft", "known_error": "In our r²SCAN tests, work functions were 0.2 eV too low on average and up to 0.7 (37 faces of 16 crystals), and five elements' mean surface energies within 21% of measurement; compounds' are untested."}, "notes": ["The surface stress is rough: in our test on one face of a metal, it went from 0.8 to 1.9 N/m with the mesh and the thickness.", "The cut leaves half of one plane on each side, and a face that ends in a whole plane can have very different values.", "The cut breaks 29.8 Li–Pd (2.75 to 3.17 Å), 19.9 Li–Sb (2.75 to 3.17 Å), 9.9 Li–Li (2.75 Å) and 9.9 Pd–Sb (2.75 Å) bonds per nm², for the two new faces together.", "The slab is bare and stoichiometric. A learned potential (PET-OMat) chose its cut and starting positions, from which r²SCAN relaxed it. A reconstruction may have been missed, and no other thickness was tried.", "The values leave out spin–orbit coupling."], "structure": {"cell": {"a": 6.343}, "sites": [["Li", "4a", 0, 0, 0], ["Li", "4c", 0.25, 0.25, 0.25], ["Pd", "4b", 0.5, 0.5, 0.5], ["Sb", "4d", 0.75, 0.75, 0.75]], "relaxed_in": "r²SCAN", "starting_structure": "a calculated one from the Materials Project", "slab": {"atoms": 40, "thickness_A": 15.9, "surface_cell": {"a": 6.34, "b": 6.34, "gamma": 90.0}}}, "values": {"surface_energy_J_per_m2": 0.95, "work_function_eV": 3.51, "tensile_surface_stress_averaged_over_directions_N_per_m": 0.5, "outer_atoms_move_out_from_slab_middle_A": {"Li": 0.02, "Pd": -0.49}}, "ground_state": {"method": "r²SCAN", "program": "dft", "energy_above_hull_meV_per_atom": 0, "magnetic_order": "none"}, "notes_on_the_results": {"notes": ["Another cut of this face gives 0.9 J/m², as the mean of its two sides.", "Another cut of this face gives 0.94 J/m², as the mean of its two sides."]}, "run_times": {"this_property": ["The learned potential PET-OMat, first guess at the structure, which DFT may not use (4 atoms): 8 s on 4 vCPUs (AMD EPYC).", "The learned potential PET-OMat, screening and relaxations of candidate slabs, 3 runs (at most 112 atoms): from 20 s (1 face) to 1.8 min (8 faces) on 16 vCPUs (AMD EPYC), summing to 2.6 min.", "r²SCAN relaxation in a fixed cell, 5 runs (cell with vacuum, 4 steps): from 9 s (16 atoms, 81 k-points) to 55 s (40 atoms, 45 k-points) on 16 vCPUs (AMD EPYC), summing to 2.3 min.", "r²SCAN single point, 6 runs: from 11 s (16 atoms, 169 k-points, cell with vacuum) to 82 s (8 atoms, 1,911 k-points) on 16 vCPUs, summing to 4.0 min.", "r²SCAN single point, 4 runs: from 69 s (4 atoms, 3,042 k-points) to 2.3 min (4 atoms, 3,393 k-points) on 4 vCPUs (Intel Xeon), summing to 6.8 min.", "Together these used 2.8 vCPU-hours.", "These runs were for 5 cuts of its faces together."]}}